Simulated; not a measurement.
{"formula": "Ru5GaGe4", "space_group": "P4/mmm", "property": "relaxed structure and formation energy", "method": {"name": "r²SCAN", "program": "dft", "known_error": "On alloys and other crystals with few anions or none in our tests, it missed measured formation enthalpies by 0.05 eV per atom and volumes by 1.5% on average. Its competing phases and elements may have used any of our builds. Put on one zero, their energies agreed within 0.13 meV per atom in nine of ten, but about one magnetic run in fifty ended in another state."}, "notes": ["A learned potential took the relaxation's first steps, and DFT finished it. No distortion of lower symmetry was looked for, except any that an order of spins or orbitals brings, so the crystal may be unstable against one.", "The hull is built from a list of measured and predicted phases of these elements, in the same method. Most of those were relaxed by a learned potential and then loosely by DFT, which in a few left the potential's cell as it was.", "In our tests the cohesive energies of 22 transition metals missed by 0.4 eV per atom on average, and a compound carries its elements' errors in proportion.", "The states at the Fermi level are averaged over about 0.1 eV.", "A label such as Ru1 counts that element's sites, in the structure's order.", "The formation energy is relative to hcp Ru, α-Ga and diamond Ge.", "Our list of phases has no other structure of this formula, so none was compared."], "structure": {"cell": {"a": 3.004, "c": 15.029}, "sites": [["Ru", "1a", 0, 0, 0], ["Ru", "2g", 0, 0, 0.1988], ["Ru", "2g", 0, 0, 0.3968], ["Ga", "1d", 0.5, 0.5, 0.5], ["Ge", "2h", 0.5, 0.5, 0.1008], ["Ge", "2h", 0.5, 0.5, 0.3033]], "relaxed_in": "r²SCAN", "before_relaxation": {"source": "a calculated one from the Alexandria database", "space_group": "P4/mmm", "cell": {"a": 3.037, "c": 15.165}, "sites": [["Ru", "1a", 0, 0, 0], ["Ru", "2g", 0, 0, 0.1986], ["Ru", "2g", 0, 0, 0.3967], ["Ga", "1d", 0.5, 0.5, 0.5], ["Ge", "2h", 0.5, 0.5, 0.1008], ["Ge", "2h", 0.5, 0.5, 0.3031]]}}, "values": {"formation_energy_eV_per_atom": -0.262, "energy_above_hull_meV_per_atom": 22, "cohesive_energy_eV_per_atom": 5.25, "band_gap_eV": 0.0, "states_at_fermi_level_per_eV_per_atom": 0.22, "unenhanced_sommerfeld_coefficient_mJ_per_K2_per_mol_of_atoms": 0.52, "density_g_per_cm3": 10.6, "volume_Å3_per_atom": 13.57, "magnetic_order": "none", "dimensions_of_bonding": 3, "is_polar": false, "nearest_neighbours_Å": {"Ru–Ge": 2.55, "Ru–Ga": 2.63}, "neighbours": {"Ru1": "8 Ge at 2.61 Å and 6 Ru (2 at 2.99 and 4 at 3.00 Å)", "Ru2": "8 Ge (4 at 2.59 and 4 at 2.64 Å) and 6 Ru (1 at 2.98, 1 at 2.99 and 4 at 3.00 Å)", "Ru3": "4 Ge at 2.55 Å, 4 Ga at 2.63 Å and 6 Ru (1 at 2.98, 4 at 3.00 and 1 at 3.10 Å)", "Ga": "8 Ru at 2.63 Å, 2 Ge at 2.96 Å and 4 Ga at 3.00 Å", "Ge1": "8 Ru (4 at 2.59 and 4 at 2.61 Å) and 6 Ge (4 at 3.00, 1 at 3.03 and 1 at 3.04 Å)", "Ge2": "8 Ru (4 at 2.55 and 4 at 2.64 Å), 1 Ga at 2.96 Å and 5 Ge (4 at 3.00 and 1 at 3.04 Å)"}, "lowest_mixture_of_other_formulas": [{"formula": "Ru2Ge3", "space_group": "Pbcn", "share_of_atoms": 0.583, "formation_energy_eV_per_atom": -0.326, "structure_is_from": "the Materials Project"}, {"formula": "Ru3Ga2Ge", "space_group": "Cmmm", "share_of_atoms": 0.3, "formation_energy_eV_per_atom": -0.314, "structure_is_by_analogy": true}, {"formula": "Ru", "share_of_atoms": 0.117}], "energy_above_that_mixture_meV_per_atom": 22}, "notes_on_the_results": {"notes": ["The relaxed crystal is itself among the listed phases, one from Alexandria.", "No lower state came from starting with parallel spins."]}, "run_times": {"relaxation_and_ground_state": ["The learned potential PET-MAD, first guess at the structure, which DFT may not use (10 atoms): 13 s on 4 vCPUs (AMD EPYC).", "r²SCAN single point, 5 runs (10 atoms): from 9 s (256 k-points, light settings) to 18 s (676 k-points) on 4 vCPUs (AMD EPYC), summing to 64 s.", "r²SCAN relaxation (10 atoms, 288 k-points, 4 steps): 17 s on 4 vCPUs (AMD EPYC).", "r²SCAN relaxation (10 atoms, 676 k-points, 4 steps): 11 s on 16 vCPUs (AMD EPYC).", "r²SCAN single point with band energies (10 atoms, 324 k-points, bands at 169 k-points): 9 s on 16 vCPUs (AMD EPYC).", "Together these used 12 vCPU-minutes."]}}